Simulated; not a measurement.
{"formula": "MgBi2", "space_group": "C2/m", "property": "Bader charges", "method": {"name": "r²SCAN+rVV10, with Bader's analysis of the density", "program": "our DFT code", "known_error": "In our tests on over 100 crystals, our DFT code's and VASP's mean charges of an element differed by 0.01 e in the median, and by about 0.3 e at most, in perchlorates, where our DFT code's match a calculation with all the electrons."}, "notes": ["Sites are numbered by element in the order of the structure's list, and are given only where an element's atoms differ by 0.05 e or more.", "A Bader charge is not an oxidation state: in a salt it's usually smaller, and in an alloy it also counts how the atoms share the space.", "Our own script averages the atoms' charges, and gives any maximum of the density on a bond between two like atoms of a non-metal or metalloid to those atoms.", "Electrons between the atoms, as in an electride, count as an atom's unless the density has a maximum there.", "The values leave out spin–orbit coupling."], "caution": "The crystal's structure or ground state is in some doubt; see the notes after the results.", "values": {"mean_charges_e": {"Mg": 1.47, "Bi": -0.73}, "charges_of_unlike_sites_e": {"Bi1": -0.84, "Bi2": -0.63}, "mean_basin_volumes_Å3": {"Mg": 8.2, "Bi": 39.4}}, "structure": {"cell": {"a": 12.838, "b": 3.385, "c": 8.122, "beta": 99.77}, "sites": [["Mg", "4i", 0.1334, 0, 0.0068], ["Bi", "4i", 0.2502, 0, 0.7058], ["Bi", "4i", 0.4968, 0, 0.7171]], "relaxed_in": "r²SCAN+rVV10", "starting_structure": "a calculated one from the Materials Project"}, "ground_state": {"method": "r²SCAN+rVV10", "program": "our DFT code", "energy_above_hull_meV_per_atom": 110, "magnetic_order": "none"}, "notes_on_the_results": {"notes": ["The remaining notes are on the crystal's structure and ground state.", "The crystal's relaxation moved far from the starting structure.", "The crystal's strongest bonds, judged by their lengths, formed layers before its relaxation, and now form a three-dimensional network."]}, "run_times": {"this_property": ["Our DFT code, r²SCAN+rVV10 single point with Bader charges (6 atoms, 540 k-points): 15 s on 16 vCPUs (Intel Xeon)."]}}